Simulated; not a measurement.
{"formula": "BiRhSbO6", "space_group": "P-31c", "property": "electric field gradients and quadrupole couplings", "method": {"name": "r²SCAN", "program": "dft", "known_error": "In our tests on 74 crystals, none a known magnet or with a U, 83 quadrupole couplings lay typically 10% from the measured ones, but small ones can be far off, and in four salts with nearly degenerate d orbitals Fe's Mössbauer splittings were mostly 1.6 to 3 times too large."}, "notes": ["The gradients are for atoms at rest. Vzz is the tensor's principal value of largest size. A coupling is the size of eQVzz/h, for the isotope's tabulated quadrupole moment Q (Stone, IAEA, INDC(NDS)-0833, 2021, and for Bi arXiv:2503.19488). The gradients are calculated with harder PAW data than usual, which can change the gradients at elements other than Bi by about a tenth.", "Spin–orbit coupling is left out, which can move the gradients at and beside Bi and Sb. In our tests it moved some heavy elements' by next to nothing, and Bi's in Bi₂Se₃ by over half.", "The gradients are those of the magnetic state, whose order, uneven filling of the orbitals or slight distortion can give a site a gradient or an asymmetry that the structure's symmetry forbids. Where it makes a site's atoms differ, the largest is given. An NQR line leaves out the hyperfine field of that order, which would split it.", "The remaining notes are on the crystal's structure and ground state.", "Without a U, r²SCAN can turn an insulating oxide or halide with moments into a metal.", "The magnetic orders were compared without spin–orbit coupling, which is strong on Rh, and can change which is lowest.", "r²SCAN can give a metal moments that are too large, or that the real one lacks, and can choose the wrong order."], "caution": "Some of these results are doubtful; see the notes after them.", "values": {"sites": {"Bi": {"Vzz_1e21_V_per_m2": -12.2, "asymmetry": 0.0, "Vzz_axis": "along c", "isotope": "209Bi", "quadrupole_coupling_size_MHz": 124, "highest_NQR_line_MHz": 20.7}, "Rh": {"Vzz_1e21_V_per_m2": -4.71, "asymmetry": 0.0}, "Sb": {"Vzz_1e21_V_per_m2": 5.36, "asymmetry": 0.0, "isotope": "121Sb", "quadrupole_coupling_size_MHz": 70.4, "highest_NQR_line_MHz": 21.1}, "O": {"Vzz_1e21_V_per_m2": -10.1, "asymmetry": 0.14, "isotope": "17O", "quadrupole_coupling_size_MHz": 6.23, "highest_NQR_line_MHz": 1.86}}}, "structure": {"cell": {"a": 5.246, "c": 9.858}, "sites": [["Bi", "2b", 0, 0, 0], ["Rh", "2c", "1/3", "2/3", 0.25], ["Sb", "2d", "2/3", "1/3", 0.25], ["O", "12i", 0.0007, 0.366, 0.1395]], "relaxed_in": "r²SCAN", "starting_structure": "a calculated one from the Alexandria database"}, "ground_state": {"method": "r²SCAN", "program": "dft", "energy_above_hull_meV_per_atom": 70, "magnetic_order": "ferromagnetic"}, "notes_on_the_results": {"notes": ["By Löwdin's projections, Bi's p orbital along the axis of Vzz holds 0.52 electrons, and the two across it 0.47 each on average. These counts move charge from anions to cations, so they compare only between sites with like neighbours, and to about 0.03 electron. In our tests an imbalance of under 0.2 electron followed the gradient poorly.", "At Rh, Sb and O, a coarser mesh of k-points may change the gradient by up to a quarter, or by 0.04 × 10²¹ V/m² where it is small."]}, "run_times": {"this_property": ["r²SCAN single point with electric field gradients, 2 runs (18 atoms, spin-polarised, 800 eV cutoff): 59 s (500 k-points) and 2.0 min (1,008 k-points) on 16 vCPUs (AMD EPYC).", "r²SCAN single point (18 atoms, 600 k-points, spin-polarised): 43 s on 16 vCPUs (AMD EPYC).", "Together these used 59 vCPU-minutes."]}}